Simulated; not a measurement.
{"material": "amorphous SiO₂/largely crystalline HfO₂ with an oxide layer of 75% Pa and 25% V", "family": "dipole layers between amorphous silica and largely crystalline hafnia", "design": {"dopant": "V", "codopant": "Pa", "share": 75}, "added_cations_1e14_per_cm2": {"Pa": 5.44, "V": 1.81}, "method": "Learned potentials made this structure. NEP89 quenched the two films, and PET-MAD relaxed them, and then, with every mass set to 25 u, melted the middle of the stack at 5000 K, held it at 3200 K for 4.5 ps, cooled it to 1400 K in 9 ps and then to 100 K, and relaxed it. r²SCAN at 500 eV (PAW, Γ point, dipole correction) then relaxed it for up to 12 steps, towards 0.12 eV/Å. Atoms tagged 0 stayed where the potentials put them, and those tagged 2 moved as one body. The undoped stacks' and crystalline oxides' values were calculated beforehand in the DFT code, with the same PAW files. A threshold shift is the vacuum step of a blank, which is the same stack with a layer of HfO₂, less this stack's.", "check_against_measurements": "This method missed its check: for six elements, differences between mean shifts were 0.32 V off, where 0.25 was allowed and predicting no change gives 0.44. That supports a large change's direction, and not its size. The other quantities are unchecked. No measured shift was compared for Pa. No measured shift was compared for V.", "limits": "There is no silicon channel, gate metal or fixed charge, and the layer was put at the interface by hand. The potentials have no explicit long-range electrostatics. PET-MAD's energies favour large dipoles more than r²SCAN's do, so it probably exaggerates differences between layers. The slab's free faces can set its gap. The melt's height is fixed by an assumed volume for each oxide, which the added thickness mostly repeats.", "note": "This is one small glass. Its step scatters from glass to glass by 0.6 to 1.2 V, depending on the layer, so only the mean of many is a prediction. A state's shares are as the DFT code divides it among the atoms, and another division would give other shares.", "zero_of_the_shifts": "The blank only adds HfO₂ to HfO₂, which should shift nothing, yet its vacuum step lies 0.26 ± 0.05 V from that of the stack with no layer, for an unknown cause. So the zero of these shifts is unsure by about that much, and those from the blank were mostly more negative than the measured ones.", "threshold_shift_of_all_cells_V": {"mean": -0.267, "standard_error": 0.06, "cells": 127, "mean_from_the_stack_with_no_layer": -0.001}, "r2SCAN": {"vacuum_step_hafnia_less_silica_eV": -1.911, "slab_gap_eV": 2.334, "highest_filled_state_shares": {"O": 0.93, "Si": 0.03, "Hf": 0.0, "Pa": 0.01, "V": 0.02}, "lowest_empty_state_shares": {"O": 0.26, "Si": 0.01, "Hf": 0.01, "Pa": 0.1, "V": 0.62}, "threshold_shift_V": -0.475, "largest_force_left_eV_per_angstrom": 0.075, "dopants": {"Pa": {"effective_coordination_number": 4.89, "oxygen_bond_angstrom": 2.14, "share_of_its_oxygens_on_Si": 0.36, "share_of_its_oxygens_on_Hf": 0.4}, "V": {"effective_coordination_number": 3.87, "oxygen_bond_angstrom": 1.721, "share_of_its_oxygens_on_Si": 0.38, "share_of_its_oxygens_on_Hf": 0.38}}, "Si_O_Si_bridges": 42, "oxygens_on_one_Si": 13, "O_O_bonds": 0}, "structure_from_the_learned_potentials": {"cell_angstrom": [10.5, 10.5, 30.0], "elements": "O Si Si Si O O O Si O O O Si Si O Si O Si Si Si O Si O O Si O O O Si Si O O O O O Si O O Si O O Si O O O O Si O O Si O O O O Si O Si O O O Si Si O O Si O O O O O O O O Hf O O Hf O O O O Hf O O Hf Hf O Hf O O O Hf O Hf O O O O O Hf O Hf O O O Hf O O Hf O O Hf Hf O O Hf O O O O Hf Hf O O O O Hf O Hf O O Hf O O O Hf O O O Hf O Hf O O Hf O O O O Pa O Pa Pa O O O O O O O O O Pa O O Pa O Pa O O V O V", "tags": "1110001111100100011011100101100111000101100000110010101100000111001000012121221112122112221111122121211122121111212222112211112222121122222211211111111111111111111111111111", "positions_angstrom": [[5.067, 2.442, 11.878], [4.379, 3.999, 11.505], [6.497, 7.249, 9.184], [1.159, 3.825, 6.012], [6.919, 7.622, 6.028], [6.469, 1.469, 6.25], [10.354, 4.352, 10.06], [10.019, 4.393, 11.666], [8.661, 10.487, 13.013], [7.032, 0.933, 10.908], [4.764, 7.303, 12.777], [8.874, 3.632, 6.338], [10.361, 4.846, 8.513], [5.936, 0.063, 12.948], [3.841, 4.795, 5.816], [1.033, 4.197, 7.599], [7.846, 0.888, 6.927], [8.023, 1.572, 9.849], [4.26, 9.236, 10.051], [4.77, 3.497, 5.417], [7.291, 4.609, 10.754], [9.604, 1.1, 10.025], [2.12, 7.31, 12.812], [8.081, 8.376, 6.912], [1.217, 0.791, 8.249], [8.473, 4.902, 11.849], [1.856, 8.238, 7.43], [7.254, 9.753, 13.391], [0.348, 0.076, 9.442], [8.982, 2.022, 6.631], [10.392, 9.069, 8.882], [5.922, 4.695, 11.616], [3.225, 8.16, 10.688], [9.382, 1.42, 15.36], [2.26, 1.358, 7.146], [3.602, 4.779, 7.415], [3.718, 9.927, 8.64], [8.727, 4.119, 17.611], [2.317, 4.683, 5.224], [7.724, 3.208, 9.967], [5.583, 0.96, 11.658], [7.567, 8.204, 8.471], [1.594, 2.268, 5.998], [10.159, 4.002, 5.386], [4.715, 6.122, 5.495], [6.066, 3.047, 6.3], [3.246, 3.594, 12.746], [5.621, 8.31, 10.024], [0.318, 7.854, 7.905], [0.245, 6.421, 8.679], [1.09, 0.001, 10.875], [8.157, 9.908, 6.371], [5.752, 4.727, 14.398], [4.162, 3.597, 8.358], [10.104, 2.864, 12.181], [1.242, 6.263, 13.671], [7.372, 3.883, 5.776], [3.384, 2.216, 7.959], [7.768, 0.681, 8.512], [3.17, 9.232, 7.263], [5.41, 7.195, 6.504], [4.072, 3.706, 9.921], [7.231, 5.974, 9.863], [3.427, 7.042, 11.876], [5.585, 6.609, 8.019], [2.811, 0.039, 6.37], [4.482, 0.081, 10.88], [9.612, 7.793, 6.785], [8.996, 4.578, 7.66], [4.389, 8.449, 6.572], [5.712, 3.369, 7.872], [6.946, 9.545, 14.983], [4.208, 10.473, 24.348], [7.993, 4.006, 16.217], [5.68, 10.474, 22.963], [3.349, 10.447, 20.696], [2.915, 8.73, 24.72], [8.2, 6.972, 22.768], [4.815, 3.35, 19.14], [6.974, 8.458, 20.982], [0.789, 1.566, 19.168], [8.203, 3.473, 22.769], [1.725, 7.003, 19.346], [4.208, 3.473, 24.35], [6.792, 5.226, 23.254], [4.309, 5.232, 20.706], [0.84, 5.215, 19.204], [5.675, 6.974, 22.96], [0.109, 1.723, 24.771], [0.108, 8.724, 24.773], [5.892, 1.706, 19.458], [9.636, 5.284, 20.483], [8.481, 3.539, 20.75], [9.448, 7.898, 19.517], [1.822, 5.145, 21.091], [2.954, 10.474, 22.762], [5.356, 8.722, 24.776], [1.744, 8.798, 21.143], [9.46, 3.473, 24.351], [10.091, 0.009, 19.024], [1.541, 5.228, 23.248], [9.976, 2.495, 20.311], [7.361, 8.214, 12.844], [7.122, 1.986, 20.962], [1.545, 1.725, 23.247], [0.424, 6.977, 22.958], [2.117, 5.436, 17.393], [6.795, 1.723, 23.256], [4.315, 8.622, 20.821], [7.623, 3.923, 18.831], [5.864, 8.572, 19.333], [8.273, 6.851, 20.698], [5.68, 3.474, 22.963], [9.642, 5.452, 17.824], [1.544, 8.726, 23.246], [0.429, 10.475, 22.957], [0.106, 5.225, 24.773], [5.353, 5.225, 24.776], [6.635, 1.582, 17.544], [3.214, 3.405, 20.648], [9.458, 6.974, 24.35], [8.206, 10.467, 22.77], [7.179, 9.245, 17.78], [1.872, 3.455, 19.103], [4.368, 1.7, 20.93], [0.707, 8.919, 19.35], [2.952, 3.476, 22.766], [9.462, 10.471, 24.349], [8.166, 5.226, 24.724], [8.169, 1.726, 24.725], [7.694, 0.292, 16.253], [2.912, 5.23, 24.719], [1.867, 1.642, 21.021], [6.991, 5.212, 21.058], [6.793, 8.724, 23.253], [2.948, 6.983, 22.764], [0.427, 3.476, 22.958], [2.916, 1.727, 24.719], [4.205, 6.976, 24.348], [5.356, 1.723, 24.776], [3.19, 6.954, 20.687], [0.446, 8.105, 17.471], [8.166, 8.723, 24.726], [5.701, 5.226, 19.204], [0.4, 7.11, 14.761], [7.886, 6.82, 15.619], [0.755, 3.556, 15.326], [7.147, 6.762, 18.907], [0.955, 9.068, 15.639], [0.412, 5.324, 12.627], [5.952, 3.241, 15.929], [3.546, 6.272, 16.377], [9.852, 2.89, 17.732], [2.181, 10.405, 19.07], [0.887, 9.765, 13.688], [6.76, 1.71, 14.994], [4.567, 6.992, 18.854], [5.042, 10.415, 19.253], [5.108, 7.174, 15.534], [2.785, 8.316, 16.098], [1.683, 1.842, 13.848], [0.078, 0.857, 12.631], [5.315, 4.944, 17.185], [3.633, 3.084, 15.405], [8.652, 7.633, 17.26], [2.342, 5.321, 14.476], [6.422, 6.628, 13.855], [3.55, 5.52, 11.402], [1.169, 1.199, 16.888], [0.089, 2.287, 16.175], [9.314, 9.43, 16.091], [2.467, 3.36, 14.238]]}, "structure_after_r2SCAN": {"cell_angstrom": [10.5, 10.5, 30.0], "elements": "O Si Si Si O O O Si O O O Si Si O Si O Si Si Si O Si O O Si O O O Si Si O O O O O Si O O Si O O Si O O O O Si O O Si O O O O Si O Si O O O Si Si O O Si O O O O O O O O Hf O O Hf O O O O Hf O O Hf Hf O Hf O O O Hf O Hf O O O O O Hf O Hf O O O Hf O O Hf O O Hf Hf O O Hf O O O O Hf Hf O O O O Hf O Hf O O Hf O O O Hf O O O Hf O Hf O O Hf O O O O Pa O Pa Pa O O O O O O O O O Pa O O Pa O Pa O O V O V", "tags": "1110001111100100011011100101100111000101100000110010101100000111001000012121221112122112221111122121211122121111212222112211112222121122222211211111111111111111111111111111", "positions_angstrom": [[5.157, 2.425, 11.949], [4.502, 4.015, 11.471], [6.506, 7.24, 9.179], [1.159, 3.825, 6.012], [6.919, 7.622, 6.028], [6.469, 1.469, 6.25], [10.426, 4.306, 10.05], [10.085, 4.292, 11.654], [8.741, 10.311, 12.947], [7.136, 0.967, 10.946], [4.851, 7.227, 12.943], [8.874, 3.632, 6.338], [10.361, 4.846, 8.513], [6.014, -0.078, 12.869], [3.841, 4.795, 5.816], [1.033, 4.197, 7.599], [7.846, 0.888, 6.927], [8.076, 1.578, 9.83], [4.295, 9.268, 10.058], [4.77, 3.497, 5.417], [7.383, 4.611, 10.726], [9.647, 1.081, 10.011], [2.234, 7.126, 12.861], [8.081, 8.376, 6.912], [1.217, 0.791, 8.249], [8.573, 4.89, 11.814], [1.856, 8.238, 7.43], [7.326, 9.554, 13.236], [0.364, 0.059, 9.417], [8.982, 2.022, 6.631], [10.392, 9.069, 8.882], [6.048, 4.654, 11.628], [3.308, 8.26, 10.869], [9.588, 1.045, 15.309], [2.26, 1.358, 7.146], [3.602, 4.779, 7.415], [3.718, 9.927, 8.64], [8.942, 3.69, 17.596], [2.317, 4.683, 5.224], [7.8, 3.214, 9.927], [5.674, 0.953, 11.659], [7.567, 8.204, 8.471], [1.594, 2.268, 5.998], [10.159, 4.002, 5.386], [4.715, 6.122, 5.495], [6.066, 3.047, 6.3], [3.344, 3.707, 12.681], [5.628, 8.306, 10.017], [0.318, 7.854, 7.905], [0.245, 6.421, 8.679], [1.117, -0.061, 10.848], [8.157, 9.908, 6.371], [6.124, 4.536, 14.393], [4.162, 3.597, 8.358], [10.108, 2.758, 12.176], [1.333, 6.093, 13.698], [7.372, 3.883, 5.776], [3.384, 2.216, 7.959], [7.768, 0.681, 8.512], [3.17, 9.232, 7.263], [5.41, 7.195, 6.504], [4.13, 3.638, 9.931], [7.272, 5.973, 9.843], [3.569, 7.036, 11.931], [5.585, 6.609, 8.019], [2.811, 0.039, 6.37], [4.576, 0.152, 10.804], [9.612, 7.793, 6.785], [8.996, 4.578, 7.66], [4.389, 8.449, 6.572], [5.712, 3.369, 7.872], [7.034, 9.175, 14.823], [4.45, 9.968, 24.321], [8.207, 3.592, 16.201], [5.923, 9.969, 22.936], [3.593, 9.956, 20.668], [3.158, 8.225, 24.693], [8.443, 6.467, 22.742], [5.065, 2.872, 19.155], [7.188, 7.978, 20.953], [1.03, 1.103, 19.193], [8.446, 2.968, 22.743], [1.869, 6.522, 19.338], [4.45, 2.968, 24.324], [7.035, 4.721, 23.228], [4.535, 4.775, 20.662], [1.06, 4.692, 19.189], [5.918, 6.469, 22.934], [0.351, 1.218, 24.744], [0.351, 8.219, 24.746], [6.126, 1.215, 19.401], [9.845, 4.836, 20.461], [8.697, 3.069, 20.726], [9.625, 7.463, 19.485], [2.058, 4.645, 21.057], [3.197, 9.969, 22.735], [5.598, 8.217, 24.749], [1.982, 8.298, 21.124], [9.702, 2.968, 24.324], [10.288, -0.41, 19.176], [1.784, 4.722, 23.222], [10.279, 2.154, 20.301], [7.438, 8.028, 12.655], [7.378, 1.491, 20.888], [1.788, 1.22, 23.221], [0.666, 6.471, 22.931], [2.305, 4.951, 17.436], [7.038, 1.218, 23.229], [4.538, 8.118, 20.78], [7.843, 3.474, 18.81], [6.077, 8.088, 19.301], [8.479, 6.37, 20.668], [5.922, 2.969, 22.937], [9.848, 5.025, 17.807], [1.787, 8.221, 23.219], [0.672, 9.97, 22.93], [0.349, 4.72, 24.746], [5.596, 4.72, 24.75], [6.817, 1.159, 17.462], [3.482, 2.919, 20.627], [9.7, 6.469, 24.324], [8.448, 9.962, 22.743], [7.354, 8.791, 17.72], [2.154, 2.945, 19.081], [4.618, 1.2, 20.903], [0.896, 8.471, 19.369], [3.195, 2.971, 22.74], [9.705, 9.966, 24.323], [8.409, 4.721, 24.697], [8.411, 1.221, 24.698], [7.813, -0.125, 16.166], [3.155, 4.724, 24.693], [2.11, 1.138, 21.01], [7.212, 4.728, 21.031], [7.036, 8.219, 23.227], [3.191, 6.478, 22.738], [0.67, 2.971, 22.931], [3.159, 1.221, 24.692], [4.447, 6.47, 24.322], [5.599, 1.218, 24.75], [3.378, 6.473, 20.649], [0.595, 7.809, 17.45], [8.409, 8.218, 24.7], [5.924, 4.747, 19.162], [0.454, 6.992, 14.721], [8.061, 6.521, 15.601], [0.972, 3.122, 15.36], [7.356, 6.306, 18.865], [1.109, 8.876, 15.627], [0.522, 5.155, 12.647], [6.171, 2.929, 15.771], [3.696, 5.932, 16.485], [10.066, 2.454, 17.728], [2.394, 9.919, 19.054], [0.995, 9.742, 13.76], [6.982, 1.352, 14.924], [4.74, 6.516, 18.783], [5.261, 9.927, 19.218], [5.256, 6.835, 15.659], [2.851, 7.918, 16.067], [1.874, 1.777, 13.52], [0.142, 0.743, 12.577], [5.477, 4.464, 17.159], [3.855, 2.871, 15.189], [8.911, 7.244, 17.262], [2.346, 5.132, 14.59], [6.566, 6.558, 13.926], [3.778, 5.595, 11.281], [1.346, 0.688, 16.827], [0.284, 1.86, 16.177], [9.434, 9.078, 16.108], [2.609, 3.229, 14.127]]}, "run_times": ["melt and quench of 2 cells with the learned potential PET-MAD, 64 runs (172 atoms): 1,989 to 6,439 s each on 4 vCPUs (AMD EPYC, Intel Xeon).", "r²SCAN relaxation, 128 runs (172 atoms): 423 to 2,079 s each on 16 vCPUs (AMD EPYC, Intel Xeon).", "HSE06 single point, 4 runs (172 atoms): 623 to 1,666 s each on 16 vCPUs (AMD EPYC, Intel Xeon)."]}